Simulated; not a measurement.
{"formula": "Sr6PdPt", "space_group": "Amm2", "property": "plasma frequency and Fermi velocity", "method": {"name": "r²SCAN+rVV10", "program": "The DFT code and BoltzTraP2 26.3.1", "known_error": "In our tests on 28 metals, its plasma frequencies missed the measured ones by 13% in the median and were mostly too high, most of all in the magnets Fe and FeSn, at 1.7 and 2.6 times the measured."}, "notes": ["BoltzTraP2 interpolated the bands from 2208 irreducible k-points. The sums over the Fermi surface are at 300 K, without spin–orbit coupling. The plasma frequency is Drude's, unscreened. All electrons are taken to have one mean free path λ, which isn't calculated. Correlations that make electrons heavier are left out."], "values": {"plasma_frequency_eV": 1.9, "rms_fermi_velocity_1e5_m_per_s": 3.56, "resistivity_times_mean_free_path_1e-16_ohm_m2": 52.3, "lowest_plasma_frequency_eV": 1.45, "highest_plasma_frequency_eV": 2.12, "resistivity_times_mean_free_path_along_best_axis_1e-16_ohm_m2": 43.5, "resistivity_times_mean_free_path_along_worst_axis_1e-16_ohm_m2": 81.2}, "structure": {"cell": {"a": 10.134, "b": 4.281, "c": 14.021}, "sites": [["Sr", "2a", 0, 0, 0], ["Sr", "2b", 0.5, 0, 0.1706], ["Sr", "4c", 0.1827, 0, 0.7332], ["Sr", "4c", 0.3232, 0, 0.4334], ["Pd", "2a", 0, 0, 0.3416], ["Pt", "2b", 0.5, 0, 0.8247]], "relaxed_in": "r²SCAN+rVV10", "starting_structure": "a calculated one from the Open Quantum Materials Database"}, "ground_state": {"method": "r²SCAN+rVV10", "program": "dft", "energy_above_hull_meV_per_atom": 19, "magnetic_order": "none"}, "notes_on_the_results": {"notes": ["The plasma frequency is 2.12 eV along c, 2.04 along b and 1.45 along a, with a root mean square of 1.90. On their own k-mesh, these sums have 0.41 states per eV and atom at the Fermi level.", "The resistivity times λ is 43.5 × 10⁻¹⁶ Ω m² along c, 45.5 along b and 81.2 along a, with a harmonic mean of 52.3."]}, "run_times": {"this_property": ["r²SCAN+rVV10 single point with band energies, 10 runs (8 atoms, 144 k-points): from 12 s (bands at 66 k-points) to 47 s (bands at 810 k-points) on 16 vCPUs, summing to 4.7 min.", "BoltzTraP2, band interpolation and Boltzmann transport, 5 runs (8 atoms, 6 bands): from 2 s (66 irreducible k-points) to 34 s (2,208 irreducible k-points) on 4 vCPUs (AMD EPYC), summing to 47 s.", "Together these used 78 vCPU-minutes."]}}